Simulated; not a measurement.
{"formula": "K3NbSe4", "space_group": "Pnma", "property": "relaxed structure and formation energy", "method": {"name": "r²SCAN+rVV10", "program": "dft"}, "notes": ["A learned potential took the relaxation's first steps, and DFT finished it. No distortion of lower symmetry was looked for, except any that an order of spins or orbitals brings, so the crystal may be unstable against one.", "The hull is built from a list of measured and predicted phases of these elements, in the same method. Most of those were relaxed by a learned potential and then loosely by DFT, which in a few left the potential's cell as it was.", "In our tests the cohesive energies of 22 transition metals missed by 0.4 eV per atom on average, and a compound carries its elements' errors in proportion.", "A label such as K1 counts that element's sites, in the structure's order.", "The formation energy is relative to bcc K, bcc Nb and trigonal Se.", "The gap in r²SCAN+rVV10 is typically 20 to 30% too narrow, by our tests."], "structure": {"cell": {"a": 9.597, "b": 11.005, "c": 9.659}, "sites": [["K", "4c", 0.1298, 0.25, 0.0886], ["K", "8d", 0.0562, 0.5457, 0.2923], ["Nb", "4c", 0.2122, 0.25, 0.5156], ["Se", "4c", 0.19, 0.25, 0.7624], ["Se", "4c", 0.4824, 0.25, 0.0848], ["Se", "8d", 0.1657, 0.5698, 0.9479]], "relaxed_in": "r²SCAN+rVV10", "before_relaxation": {"source": "a calculated one from the Materials Project", "space_group": "Pnma", "cell": {"a": 9.695, "b": 11.169, "c": 9.796}, "sites": [["K", "4c", 0.1287, 0.25, 0.0847], ["K", "8d", 0.0589, 0.5472, 0.292], ["Nb", "4c", 0.2129, 0.25, 0.5138], ["Se", "4c", 0.1894, 0.25, 0.7586], ["Se", "4c", 0.4855, 0.25, 0.0873], ["Se", "8d", 0.1645, 0.5721, 0.9473]]}}, "values": {"formation_energy_eV_per_atom": -1.315, "energy_above_hull_meV_per_atom": 0, "cohesive_energy_eV_per_atom": 3.86, "band_gap_eV": 2.13, "gap_is_direct": true, "least_direct_gap_eV": 2.13, "density_g_per_cm3": 3.43, "volume_Å3_per_atom": 31.88, "magnetic_order": "none", "dimensions_of_bonding": 3, "is_polar": false, "nearest_neighbours_Å": {"Nb–Se": 2.39, "K–Se": 3.2}, "neighbours": {"K1": "7 Se at 3.20 to 3.79 Å [2 more Se at 4.45 Å]", "K2": "7 Se at 3.30 to 3.63 Å", "Nb": "4 Se (3 at 2.39 and 1 at 2.41 Å) [NbSe₄ tetrahedron]", "Se1": "1 Nb at 2.39 Å and 5 K (1 at 3.20, 2 at 3.30 and 2 at 3.33 Å)", "Se2": "1 Nb at 2.41 Å and 6 K at 3.38 to 3.63 Å", "Se3": "1 Nb at 2.39 Å and 5 K at 3.32 to 3.79 Å"}, "shortest_distances_of_other_pairs_Å": {"K–K": 3.87, "K–Nb": 3.89}, "lowest_mixture_of_other_formulas": [{"formula": "K2NbSe3", "space_group": "P-1", "share_of_atoms": 0.75, "formation_energy_eV_per_atom": -1.252, "structure_is_from": "OQMD"}, {"formula": "K2Se2", "space_group": "P-62m", "share_of_atoms": 0.25, "formation_energy_eV_per_atom": -1.11, "structure_is_from": "the Materials Project"}], "energy_above_that_mixture_meV_per_atom": -99}, "notes_on_the_results": {"notes": ["Learned potentials relaxed some other structures of this formula and put them higher, and DFT didn't calculate them. The nearest is in space group I-42m, and is estimated to lie about 120 meV per atom higher.", "The relaxed crystal is itself among the listed phases, one from the Materials Project, and the Materials Project or the COD lists a sample in its space group.", "No moments survive from a start with parallel spins.", "The band gap is direct, at Γ."], "on_the_method": {"known_error": "On compounds with a large volume per atom in our tests, it missed measured formation enthalpies by 0.06 eV per atom and volumes by 1.7% on average. Its competing phases and elements may have used any of our builds. Put on one zero, their energies agreed within 0.13 meV per atom in nine of ten, but about one magnetic run in fifty ended in another state."}}, "run_times": {"relaxation_and_ground_state": ["The learned potential PET-MAD, first guess at the structure, which DFT may not use (32 atoms): 12 s on 4 vCPUs (Intel Xeon).", "r²SCAN+rVV10 single point, 2 runs (32 atoms): 11 s (36 k-points) and 14 s (8 k-points, spin-polarised) on 16 vCPUs (AMD EPYC).", "r²SCAN+rVV10 relaxation (32 atoms, 8 k-points, 5 steps): 20 s on 16 vCPUs (AMD EPYC).", "r²SCAN+rVV10 single point with band energies, 2 runs (32 atoms, 8 k-points): 13 s (bands at 4 k-points) and 32 s (bands at 46 k-points) on 16 vCPUs (AMD EPYC).", "Together these used 25 vCPU-minutes."]}}